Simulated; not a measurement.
{"material": "Pm-3m ZrRh₃(110) on P6₃/mcm Hf₅Si₃(10-10)", "family": "joints between two conductors", "design": {"substrate": "Hf5Si3", "film": "ZrRh3", "fit": 1}, "method": "One abrupt interface between two stoichiometric slabs in vacuum, at 0 K, with the film strained to the substrate. Indices are on the axes of each space group's standard setting. Each crystal was relaxed beforehand in r²SCAN+rVV10 in VASP. The learned potential PET-MAD ranked its faces and endings, and with D3 chose the arrangement, and but for magnetic metals and some other magnets set the film's thinning and inner displacements and each slab's far face, which DFT holds as they are. r²SCAN+rVV10 in our DFT code (PAW, 480 eV, dipole correction) relaxed up to 6 Å on each side of the interface, and the same atoms of each slab alone, for up to three pairs of endings. The values are those of the pair with the highest work of separation less the cost of its two cuts, which is the potential's less what the bare slabs gain in DFT.", "check_against_measurements": {"summary": "The works were compared with published values for 30 pairs. The 6 pairs of solid elements, whose values rest on estimated surface energies, were 0.27 J/m² off (root mean square), but the 24 of a metal on a carbide, nitride or boride, mostly measured as liquid drops and then raised by 28% (the median by which the solid metals' calculated surface energies exceed their liquids' measured surface tensions), were 1.3 J/m² too high on average, and their differences hardly beat predicting none (1.15 against 1.26 J/m²). The work functions of 41 faces, nearly all of elements, were 0.31 eV off, and 0.11 eV too low on average. Works between other compounds, and the distance, are unchecked. About a fifth of the library was added after this comparison: most of its magnets, ordered alloys and semimetals, every crystal of over 24 atoms, and those with Pr, Nd or a noble gas.", "properties": {"work of separation": {"bar": "missed, with an error in a change of 1.18 J/m², against a bar of 0.45 and 1.44 for predicting no change", "least_change_taken_as_resolved": "1.45 J/m²"}, "contact potential": {"bar": "missed, with an error in a change of 0.41 eV, against a bar of 0.30 and 0.82 for predicting no change", "least_change_taken_as_resolved": "0.45 eV"}}}, "warnings": ["Nothing tests how far the two crystals would react in time, or whether this interface could be grown. Other faces, endings or oxygen contents can give very different values."], "substrate": {"formula": "Hf5Si3", "space_group": "P6_3/mcm", "lattice_lengths_A": [7.846, 7.846, 5.456], "face": "(10-10)", "cells_in_the_ending": 1, "outer_planes_before_relaxing": "Hf₂Si₂, Hf₂ at 1.7 Å, Hf₂ at 2.3 Å, Si₂ at 2.7 Å", "on_the_relaxed_bare_face": "each element's outermost atom lies at a depth of 0.0 Å for Si and 0.1 Å for Hf", "bare_work_function_eV": 3.83}, "film": {"formula": "ZrRh3", "space_group": "Pm-3m", "lattice_lengths_A": [3.922, 3.922, 3.922], "face": "(110)", "cells_in_the_ending": 1, "outer_planes_before_relaxing": "Rh₂, ZrRh at 1.4 Å, Rh₂ at 2.8 Å", "on_the_relaxed_bare_face": "each element's outermost atom lies at a depth of 0.0 Å for Rh and 1.2 Å for Zr", "note": "The lattice lengths are the unstrained crystal's, and the bare levels the strained film's.", "bare_work_function_eV": 4.47}, "fit": "2 cells of ZrRh₃(110) on 1 of Hf₅Si₃(10-10), with [1-10] along [0001], in 42.8 Å² and 72 atoms; the film is strained by +0.0% and −1.6% in the plane and +0.6% along its normal", "values": {"work_of_separation_J_per_m2": 5.72, "shortest_distance_across_A": 2.3, "contact_potential_eV": 0.65}, "standard_errors": {}, "definitions": {"work_of_separation_J_per_m2": "The energy to part the interface into two relaxed slabs, with the film still strained.", "shortest_distance_across_A": "The shortest distance between an atom of the substrate and one of the film.", "contact_potential_eV": "The film's work function less the substrate's, on the bare faces that join."}, "search": ["the learned potential PET-MAD, with D3's dispersion, relaxed 48 placings of 6 pairs of endings, and has a work of separation of 5.85 J/m² for this one", "Hf₅Si₃ ends, before relaxing and in one cell of its face, in Hf₂Si₂, Hf₂ at 1.7 Å, Hf₂ at 2.3 Å, Si₂ at 2.7 Å", "ZrRh₃ ends, before relaxing and in one cell of its face, in Rh₂, ZrRh at 1.4 Å, Rh₂ at 2.8 Å"], "other_endings": ["in the same DFT with Hf₅Si₃ ending in Hf₂, Hf₂ at 0.5 Å, Si₂ at 0.9 Å, Si₂ at 2.4 Å, which ranks 0.31 J/m² behind: contact potential +0.69 eV and work of separation 5.41 J/m², with a bare work function of 3.79 eV for Hf₅Si₃ and Rh–Hf nearest across (its joined cell's furthest atom, of Hf, moved 0.44 Å)", "in the same DFT with Hf₅Si₃ ending in Si₂, Hf₂ at 0.4 Å, Hf₂ at 0.9 Å, Hf₂Si₂ at 2.7 Å, which ranks 0.81 J/m² behind: contact potential −0.04 eV and work of separation 4.85 J/m², with a bare work function of 4.51 eV for Hf₅Si₃ and Rh–Si nearest across (its joined cell's furthest atom, of Hf, moved 0.31 Å)"], "bonding": "shortest distance across 2.30 Å (Rh–Si, the film's atom first); contacts within 1.17 times their covalent radii and 0.7 Å of both atoms' shortest: Rh–Si 16.4 per nm² at 2.30–2.54 Å, Rh–Hf 21.0 per nm² at 2.63–2.85 Å, Zr–Hf 2.3 per nm² at 3.13 Å", "structure": {"cell_A": [[5.456, 0.0, 0.0], [0.0, 7.846, 0.0], [0.0, 0.0, 40.32]], "symbols": "Hf Hf Hf Hf Si Si Si Si Hf Hf Hf Hf Hf Hf Si Si Hf Hf Hf Hf Si Si Si Si Hf Hf Hf Hf Hf Hf Si Si Zr Rh Rh Rh Zr Rh Rh Rh Zr Rh Rh Rh Zr Rh Rh Rh Zr Rh Rh Rh Zr Rh Rh Rh Zr Rh Rh Rh Zr Rh Rh Rh Zr Rh Rh Rh Zr Rh Rh Rh", "substrate_atoms": 32, "positions_from_the_learned_potential_A": [[4.09, 2.81, 7.41], [1.36, 5.04, 7.41], [0.0, 0.0, 7.86], [2.73, 7.84, 7.85], [1.37, 2.41, 8.05], [4.09, 5.44, 8.05], [4.09, 1.5, 9.75], [1.36, 6.34, 9.75], [5.46, 3.92, 10.04], [2.73, 3.92, 10.04], [1.36, 1.01, 10.63], [4.09, 6.84, 10.63], [4.09, 1.98, 12.35], [1.36, 5.86, 12.35], [4.09, 4.78, 12.35], [1.36, 3.06, 12.35], [4.09, 6.86, 14.06], [1.36, 0.99, 14.06], [0.0, 3.91, 14.59], [2.73, 3.91, 14.59], [1.37, 6.32, 15.01], [4.1, 1.53, 15.03], [4.09, 5.47, 16.39], [1.37, 2.35, 16.47], [0.01, 7.83, 16.93], [2.73, 7.83, 16.92], [1.36, 4.84, 17.37], [4.09, 3.05, 17.45], [4.09, 5.96, 18.96], [1.36, 2.03, 19.2], [4.09, 1.03, 19.03], [1.36, 6.19, 19.56], [4.09, 2.05, 32.85], [1.36, 2.05, 32.91], [0.0, 4.01, 31.65], [2.72, 4.01, 31.65], [1.36, 2.05, 30.21], [4.09, 2.05, 30.24], [2.73, 4.01, 28.83], [5.45, 4.01, 28.83], [4.09, 2.05, 27.45], [1.36, 2.05, 27.45], [5.45, 4.01, 26.05], [2.73, 4.01, 26.05], [1.36, 2.04, 24.68], [4.09, 2.04, 24.64], [2.72, 3.98, 23.28], [0.0, 3.98, 23.28], [4.09, 2.15, 21.81], [1.36, 2.1, 21.86], [0.04, 4.12, 20.21], [2.68, 4.11, 20.21], [4.09, 5.97, 32.85], [1.36, 5.97, 32.91], [0.0, 0.08, 31.65], [2.72, 0.09, 31.65], [1.36, 5.97, 30.21], [4.09, 5.97, 30.24], [2.73, 0.09, 28.83], [5.45, 0.09, 28.83], [4.09, 5.97, 27.45], [1.36, 5.97, 27.45], [5.45, 0.09, 26.05], [2.73, 0.09, 26.05], [1.36, 5.98, 24.68], [4.09, 5.98, 24.69], [2.73, 0.11, 23.27], [5.45, 0.11, 23.27], [4.09, 5.93, 22.07], [1.36, 5.9, 21.92], [0.04, 0.02, 20.57], [2.68, 0.02, 20.57]], "relaxed_positions_A": [[4.09, 2.81, 7.41], [1.36, 5.04, 7.41], [0.0, 0.0, 7.86], [2.73, 7.84, 7.85], [1.37, 2.41, 8.05], [4.09, 5.44, 8.05], [4.09, 1.5, 9.75], [1.36, 6.34, 9.75], [5.46, 3.92, 10.04], [2.73, 3.92, 10.04], [1.36, 1.01, 10.63], [4.09, 6.84, 10.63], [4.09, 1.98, 12.35], [1.36, 5.86, 12.35], [4.09, 4.78, 12.35], [1.36, 3.06, 12.35], [4.09, 6.86, 14.06], [1.36, 0.99, 14.06], [0.0, 3.91, 14.6], [2.73, 3.91, 14.6], [1.36, 6.32, 15.01], [4.09, 1.52, 15.03], [4.09, 5.48, 16.4], [1.36, 2.35, 16.49], [0.0, 7.83, 16.96], [2.73, 7.84, 16.96], [1.36, 4.85, 17.37], [4.09, 3.04, 17.47], [4.09, 5.96, 18.98], [1.36, 2.04, 19.22], [4.09, 1.02, 19.06], [1.36, 6.17, 19.57], [4.09, 2.03, 32.88], [1.37, 2.03, 32.94], [0.0, 3.99, 31.68], [2.73, 3.99, 31.68], [1.36, 2.03, 30.24], [4.09, 2.03, 30.27], [2.73, 3.99, 28.86], [5.45, 3.99, 28.86], [4.09, 2.03, 27.48], [1.36, 2.03, 27.48], [5.45, 4.0, 26.08], [2.73, 4.0, 26.08], [1.36, 2.02, 24.72], [4.09, 2.03, 24.67], [2.72, 3.97, 23.31], [0.01, 3.97, 23.31], [4.09, 2.13, 21.86], [1.36, 2.09, 21.88], [0.03, 4.11, 20.23], [2.69, 4.11, 20.23], [4.09, 5.96, 32.88], [1.37, 5.95, 32.94], [0.0, 0.07, 31.68], [2.73, 0.07, 31.68], [1.36, 5.96, 30.24], [4.09, 5.96, 30.27], [2.73, 0.07, 28.86], [5.45, 0.07, 28.86], [4.09, 5.96, 27.48], [1.36, 5.96, 27.48], [5.45, 0.07, 26.08], [2.73, 0.07, 26.08], [1.36, 5.97, 24.72], [4.09, 5.96, 24.73], [2.73, 0.09, 23.29], [5.45, 0.09, 23.29], [4.09, 5.91, 22.11], [1.36, 5.88, 21.94], [0.05, 0.01, 20.57], [2.68, 0.01, 20.57]], "largest_force_eV_per_A": 0.015}, "run_times": ["structure search with the learned potential PET-MAD and D3 (72 atoms): 168 s on 16 vCPUs (Intel Xeon).", "r²SCAN+rVV10 relaxation of a slab in our DFT code, 7 runs (32 to 72 atoms): 39 to 335 s each on 16 vCPUs (AMD EPYC, Intel Xeon).", "r²SCAN+rVV10 single point of a slab in our DFT code, 7 runs (32 to 72 atoms): 30 to 157 s each on 16 vCPUs (AMD EPYC, Intel Xeon)."]}